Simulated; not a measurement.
{"formula": "ScMn4B4", "space_group": "P4_2/n", "property": "magnetic ground state among collinear orders", "method": {"name": "r²SCAN", "program": "dft", "known_error": "On metals of V to Ni other than oxides and halides in our tests, it told rightly whether a magnet has a net moment or is an antiferromagnet in 82 of 96, made strong magnets' net moments 14% too large on average, and gave moments to 13 of 22 that have no magnetic order. Its competing phases and elements may have used any of our builds. Put on one zero, their energies agreed within 0.13 meV per atom in nine of ten, but about one magnetic run in fifty ended in another state."}, "notes": ["The moments are spins alone, and a site's is that within a sphere whose radius is about 0.4 of its atom's shortest bond.", "Moments that are too large can reverse the polarisation's sign, as they do in iron.", "In our tests r²SCAN made most magnetic metals' net moments too large, a few by over half. A weak moment can be several times too large, and even a large one may not be real."], "caution": "Some of these results are doubtful; see the notes after them.", "structure": {"origin_choice": 2, "cell": {"a": 6.867, "c": 3.928}, "sites": [["Sc", "2a", 0.25, 0.25, 0.25], ["Mn", "8g", 0.1203, 0.6305, 0.1305], ["B", "8g", 0.0642, 0.927, 0.1356]], "relaxed_in": "r²SCAN", "starting_structure": "a calculated one from the Alexandria database"}, "values": {"magnetic_order": "ferromagnetic", "kind_of_order_is_decided_in_this_method": false, "net_moment_μB_per_formula_unit": 5.0, "magnetisation_T": 0.63, "site_moments_μB": {"Sc": -0.1, "Mn": 1.29, "B": -0.08}, "spin_polarisation_at_fermi_level_percent": -84, "list_of_orders": [{"order": "parallel spins", "energy_meV_per_magnetic_atom": 0}, {"order": "spins opposed in none of the Mn–Mn pairs at 2.42 Å, all at 2.61 Å and all at 2.64 Å", "energy_meV_per_magnetic_atom": 16.6}, {"order": "spins opposed in all of the Mn–Mn pairs at 2.42 Å, half at 2.61 Å and none at 2.64 Å", "energy_meV_per_magnetic_atom": 37}, {"order": "spins opposed in none of the Mn–Mn pairs at 2.42 Å, none at 2.61 Å and half at 2.64 Å", "energy_meV_per_magnetic_atom": 37}]}, "ground_state": {"method": "r²SCAN", "program": "dft", "energy_above_hull_meV_per_atom": 154}, "notes_on_the_results": {"notes": ["By their coarse meshes of k-points, the list's energies can be several meV off.", "The polarisation is averaged over about 0.1 eV, and is negative since it favours the minority spin.", "The magnetic order is undecided, since the lowest states are too close to rank with confidence. One of them has a net moment of 6.4 μB per formula unit, and the values are for another.", "This is the lowest state found from 19 collinear starts. The list's distances and energies, per Mn, are from rougher runs with fewer k-points, on the structure relaxed from parallel spins. With the two compared states relaxed and with the full k-points, the best other state (spins opposed in all of the pairs at 2.42 Å, half at 2.61 Å and none at 2.64 Å) lies 5.7 meV per Mn higher. The list leaves out further states, from +48 up.", "The best other state, which lay at +37 meV per Mn in the rougher runs, has relaxed into a structure that differs from the ground state's by a strain of up to 1.9% and shifts of up to 0.30 Å. A start with parallel spins that is relaxed from there reaches no clearly lower form."]}}